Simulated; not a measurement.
{"property": "capture of carriers at a defect's level", "host": "α-quartz SiO₂", "formula": "SiO2", "space_group": "P3_221", "defect": "F on a site of O next to F on a site of O", "symbol": "F_O–F_O", "level": "(-1/-2)", "method": "Every value is calculated by DFT, and not measured, in our plane-wave PAW DFT code. Each is under its method's name: the screened hybrid HSE06; DD-r²SCAN, which is r²SCAN with a share of 1/ε∞ = 0.417 of unscreened exact exchange; the middle-range hybrid HISS; or plain r²SCAN, whose gap is too narrow. The cell has 144 sites, on r²SCAN's lattice, with one mean-value k-point and smooth cutoffs centred on 510 eV (HSE06 and HISS) and 570 eV (DD-r²SCAN and r²SCAN). Each charge's start came from a search of many sites, shapes and spins in r²SCAN and HSE06, on an earlier build. HSE06 relaxed those starts. To find two states that a downhill path joins, one charge's structure is then given the other charge and relaxed. Each method relaxed both states at those spins, and followed each along the line through the minima, with closed shells kept unpolarised. Lower electronic states were searched for at both minima's structures, and not at the other points. The points take a looser SCF tolerance than the default, which moved a test's energy by under 0.2 meV. Where the carrier leaves its orbital on the defect, the difference of the two curves is extended as a straight line. Levels have Kumagai and Oba's correction (Phys. Rev. B 89, 195205), and count from that method's own band edges. The ions beyond the cell are added, as a second vibration that a point charge displaces, to the relaxation energies, Huang–Rhys factors, light, barriers and cross-sections. Cross-sections follow Alkauskas, Yan and Van de Walle (Phys. Rev. B 90, 075202), on each method's anharmonic curves. All take HSE06's electron–phonon coupling with the bands within 26 meV of the edge, uncorrected for the cell's charge, and a point charge's Sommerfeld factor at HSE06's harmonic mean mass. That analysis is by our own code. There is no spin–orbit coupling, dispersion term, vibrational entropy or narrowing of the gap by vibrations.", "lab_check": {"result": "This kind missed most of the marks that were set before it was compared with measurements. Only its levels passed. The figures are HSE06's, mostly for Si, Ge and GaN, and no gate oxide or silicon nitride was checked.", "levels": "Passed in HSE06 and DD-r²SCAN, and missed in the other two. 55 of 57 were found, and missed by 0.13 eV on average (10% of the gap), and by up to 0.67. DD-r²SCAN's missed by 0.13, HISS's by 0.18 and r²SCAN's by 0.28. Differences within a host missed by 0.14 eV, which is 90% of their mean size, though those over 0.2 eV had the right sign in 93% of pairs. The only three in oxides (Ga₂O₃ and ZnO) were all about 0.4 eV too shallow (34 to 71% of their depth). HSE06's gaps of GaN and AlN are 8% too narrow, and the other hybrids' 5 to 16% too wide. Oxides' gaps may be further off.", "relaxation_energies": "Missed. 20 were too large by 0.17 eV on average (53% of the measured mean), as an offset and not a factor, and the other hybrids' were larger still. In GaN about 0.07 eV of that comes from how the measured ones are defined. Changes within a host were good to 28%, and those over 0.1 eV had the right sign in 96% of pairs. Ten phonon energies were 37% too low, largely as they leave out the ions beyond the cell.", "light": "Missed. All 16 energies were too low, by 0.45 eV on average (17%; DD-r²SCAN's missed by 12% and HISS's by 11%) and by up to 1.3 in ZnO, though changes over 0.2 eV within a host all had the right sign. Ten widths in GaN were within 11% on average, but their order was unreliable.", "cross_sections": "Missed badly. 30 of 44 got a value. The 16 that release under three times their relaxation energy were off by a median factor of 10, and by up to 10⁵. The other 14 were off by a median factor of about 6,000, and by up to 10¹⁰ or more, nearly all too low, as were all 7 at attractive centres.", "barriers": "Missed. The cross-sections' own had a value for only 11, which missed by 0.02 eV on average, or as much as their size. Of the 16 classical barriers on the curves, 8 were under 0.1 eV, and the rest were 0.12 to 2.3 eV. So a high barrier or a small cross-section here doesn't show that the real capture is slow."}, "known_error": "A random sample, of 69 levels of 25 defects, was repeated in HSE06 in a cell about twice as large, at one k-point. In gaps over 2 eV the levels moved by 0.3% of the gap on average, the relaxation energies by 1.5% of their mean and the barriers by 5% of theirs. In narrower gaps those were 1.3%, 7% and 27%, the last mostly in a few cases. Cross-sections typically moved under twofold, but at worst by over 10⁵ (in Ge). By the later, fuller set of those repeats, about one in nine distances between the minima, and one in seven Huang–Rhys factors, moved by 10% or more. Searching 26 crossings in all coordinates changed their barriers by about 20% of their mean, and lowered 5 by over 0.1 eV. In a small cell, VASP's HSE06 repeated 172 sums of the two relaxation energies to 0.3% of their mean in the wider gaps, and to 0.5% in the narrower. In one more it ended in another electronic state, and was 55% higher. A barrier that rests on an extended curve is rough. Searching 61 defects again, with three times the random moves, found a lower state at 7 of their 183 stable charges (4%).", "definitions": "Q is the mass-weighted distance along the straight line from the higher charge's minimum (x = 0) to the lower's (x = 1). A charge's relaxation energy is its energy at the other's structure above its own minimum. Its phonon energy is from the cell's curvature along Q about that minimum, and its Huang–Rhys factor counts the phonons in its relaxation. A barrier on the curves is the least classical energy at which the two states meet, with the carrier at its band's edge. Tunnelling or a crossing off the line can make a real activation energy far lower, and a repulsive centre's field adds to it. Marcus's is (released − λ)²/4λ, for the mean relaxation energy λ, where the two are within twofold. A capture is inverted if it releases more than the final charge's relaxation energy. Light's energies are vertical ones, between the level and that band's edge. They're given where they lie in the gap and both charges keep the carrier on the defect, and don't show that it glows. A width is at half height, for a Gaussian. It takes one vibration along the line for all those in the cell, and so is narrower than they would give wherever soft and stiff ones both take part. A cross-section is for direct capture by many phonons alone, into one final structure, and is the coefficient over √(3kT/m), with the density-of-states mass. It leaves out capture through excited or hydrogen-like states, other vibrations, Auger capture and light, so a real one can be far larger. The carrier is taken to be in its band, though many oxides trap holes by themselves. A host's atom between the sites, with an empty site beside it, has sometimes just swung aside by about 1 Å, with its bonds whole. A small v is a vacancy.", "notes_with_values_in_HSE06_unless_they_name_another_method": ["Some of these results are doubtful; see the notes after them."], "band_gap_eV": {"HSE06": 7.82, "DD-r²SCAN": 10.58, "HISS": 8.97, "r²SCAN": 6.61}, "level_above_valence_band_eV": {"HSE06": 5.6, "DD-r²SCAN": 7.61, "HISS": 6.42, "r²SCAN": 4.8}, "distance_between_the_minima_u½Å": {"HSE06": 9.75, "DD-r²SCAN": 10.53, "HISS": 10.31, "r²SCAN": 9.64}, "longest_move_of_an_atom_Å": {"HSE06": 1.07, "DD-r²SCAN": 1.15, "HISS": 1.13, "r²SCAN": 1.04}, "part_of_each_relaxation_energy_from_ions_beyond_the_cell_eV": 0.33, "states": [{"charge": -1, "net_spin_μB": 1, "structure_in_HSE06": "One F lies 0.80 Å from a 2-fold site of O, with 1 Si at 1.59 Å. One F lies between the sites, with 1 Si at 1.70 Å. A 2-fold site of O is empty, 3.12 Å from the F and 1.57 Å from the F. Those two atoms are 2.85 Å apart. Of the host's other atoms, these have drawn together: Si–Si from 3.06 to 2.42 Å.", "relaxation_energy_eV": {"HSE06": 2.59, "DD-r²SCAN": 3.23, "HISS": 2.99, "r²SCAN": 2.35}, "phonon_energy_meV": {"HSE06": 21, "DD-r²SCAN": 22, "HISS": 21, "r²SCAN": 21}, "Huang_Rhys_factor": {"HSE06": 110.0, "DD-r²SCAN": 140.0, "HISS": 130.0, "r²SCAN": 100.0}}, {"charge": -2, "net_spin_μB": 0, "structure_in_HSE06": "One F lies between the sites, with 1 Si at 1.73 Å. One F lies between the sites, with 1 Si at 1.68 Å. A 2-fold site of O is empty, 1.32 Å from the F and 3.61 Å from the F. A 2-fold site of O is empty, 2.06 Å from the F and 1.81 Å from the F. The two empty sites are 3.32 Å apart. Those two atoms are 2.51 Å apart. Of the host's other atoms, these have drawn together: Si–Si from 3.06 to 2.43 Å and Si–Si from 3.06 to 2.41 Å.", "relaxation_energy_eV": {"HSE06": 2.71, "DD-r²SCAN": 2.77, "HISS": 2.89, "r²SCAN": 2.6}, "phonon_energy_meV": {"HSE06": 30, "DD-r²SCAN": 31, "HISS": 31, "r²SCAN": 30}, "Huang_Rhys_factor": {"HSE06": 81.0, "DD-r²SCAN": 83.0, "HISS": 86.0, "r²SCAN": 77.0}}], "electron_capture": {"reaction": "F_O–F_O(-1) + e⁻ → F_O–F_O(-2)", "centre": "repulsive", "energy_released_eV": {"HSE06": 2.23, "DD-r²SCAN": 2.97, "HISS": 2.55, "r²SCAN": 1.81}, "barrier_on_the_curves_eV": {"DD-r²SCAN": 0.02, "HISS": 0.06}, "Marcus's_barrier_eV": {"HSE06": 0.02, "DD-r²SCAN": 0.0, "HISS": 0.01, "r²SCAN": 0.05}, "emitted_light_eV": {"DD-r²SCAN": 0.2}, "absorbed_light_that_frees_the_carrier_eV": {"HSE06": 4.81, "DD-r²SCAN": 6.21, "HISS": 5.55, "r²SCAN": 4.16}, "doubts_on_the_cross_section": "With the coupling at F_O–F_O(-1) instead, HSE06 gives 1.3e-20 cm². A point charge overstates the repulsion of so heavy or weakly screened a carrier.", "direct_multiphonon_cross_section_at_300_K_cm²": {"HSE06": 1.1e-18, "DD-r²SCAN": 1.4e-17, "HISS": 8.6e-18, "r²SCAN": 9.9e-22}, "its_range_among_the_hybrids_in_decades": 1.1, "in_HSE06": {"coupling_eV_per_u½Å": 0.058, "coupling_taken_at": "F_O–F_O(-2)", "Sommerfeld_factor_at_300_K": 3.5e-05, "coefficient_at_300_K_cm³_per_s": 1.9e-11, "cross_section_cm²": {"150 K": 2e-20, "450 K": 8.2e-18}, "its_activation_energy_near_300_K_eV": 0.13}}, "hole_capture": {"reaction": "F_O–F_O(-2) + h⁺ → F_O–F_O(-1)", "centre": "attractive", "energy_released_eV": {"HSE06": 5.6, "DD-r²SCAN": 7.61, "HISS": 6.42, "r²SCAN": 4.8}, "barrier_rests_on_an_extended_curve_in": "DD-r²SCAN and HISS", "barrier_on_the_curves_eV": {"HSE06": "not found, as the level stops moving", "DD-r²SCAN": "over 2.5", "r²SCAN": "not found, as the level stops moving"}, "Marcus's_barrier_eV": {"HSE06": 0.82, "DD-r²SCAN": 1.77, "HISS": 1.03, "r²SCAN": 0.54}, "emitted_light_eV": {"HSE06": 3.01, "DD-r²SCAN": 4.38, "HISS": 3.43, "r²SCAN": 2.45}, "its_width_at_0_K_eV": {"HSE06": 0.51, "r²SCAN": 0.51}, "absorbed_light_that_frees_the_carrier_eV": {"DD-r²SCAN": 10.38}, "doubts_on_the_cross_section": "The coupling along the line is very weak, as it is where symmetry forbids it, so other vibrations, or a band just past the edge, may carry the capture. An attractive centre often captures much faster through its hydrogen-like states.", "direct_multiphonon_cross_section_at_300_K_cm²": {"DD-r²SCAN": "under 1e-24", "HISS": "under 1e-24"}, "in_HSE06": {"coupling_eV_per_u½Å": 0.0033, "coupling_taken_at": "F_O–F_O(-1)", "Sommerfeld_factor_at_300_K": 130.0}}, "agreement_between_methods": {"the_level_lies": {"in the gap's upper half": "HSE06, DD-r²SCAN, HISS and r²SCAN"}, "the_lower_barrier_on_the_curves_is": {"the electron's": "DD-r²SCAN and HISS"}, "the_electron's_capture_is": {"not inverted": "HSE06, HISS and r²SCAN", "inverted": "DD-r²SCAN"}, "the_hole's_capture_is": {"inverted": "HSE06, DD-r²SCAN, HISS and r²SCAN"}, "range_of_λ_among_the_hybrids_as_percent_of_its_mean": 12}, "atoms_in_HSE06": {"orbital_that_takes_the_carrier": "By Löwdin's projections at x = 0.44 and one k-point, which can make like atoms differ, it has 54% on Si4 (mostly p), 11% on Si3 (mostly p), 7% on F1 (mostly p) and 7% on O5 (mostly p), and 2% on the half of the atoms that is furthest from the defect.", "bonds_and_near_distances_that_change_most_Å_from_-1_to_-2": ["Si4–Si3 3.468 → 2.411", "Si3–F1 1.585 → 1.727", "O4–Si3 1.621 → 1.735", "Si3–O2 1.589 → 1.685", "Si3–O3 1.593 → 1.655", "O4–Si5 1.618 → 1.584"], "columns": "atom | place at x = 0, in Å from the defect's middle | move to x = 1, in Å | moments at x = 0 and 1, in μB | Bader charges likewise", "nearest_atoms": ["F1 | 0.26 -0.33 -1.88 | -0.41 0.45 0.88 | 0.08 0.00 | -0.89 -0.90", "F2 | 0.23 -0.54 0.97 | 0.04 -0.19 0.37 | 0.00 0.00 | -0.90 -0.90", "Si1 | -0.99 0.35 1.76 | 0.01 -0.09 0.13 | 0.00 0.00 | 3.00 2.94", "Si2 | -0.09 2.15 0.41 | 0.03 -0.08 0.12 | 0.00 0.00 | 2.10 2.16", "Si3 | 0.26 -1.87 -1.50 | -0.29 0.45 -0.26 | 0.04 0.00 | 3.36 3.01", "O1 | -2.12 1.43 2.53 | -0.02 -0.03 0.03 | 0.00 0.00 | -1.67 -1.67", "O2 | 1.69 -2.03 -0.84 | -0.17 0.44 -0.30 | 0.00 0.00 | -1.68 -1.67", "Si4 | -1.68 0.22 -3.48 | 0.46 -0.25 0.15 | 0.58 0.00 | 2.57 2.10", "O3 | -1.00 -2.30 -0.63 | -0.05 0.08 -0.10 | 0.01 0.00 | -1.68 -1.67", "O4 | 0.23 -2.80 -2.83 | -0.08 0.06 -0.04 | 0.01 0.00 | -1.67 -1.67", "O5 | -2.69 -0.71 -4.34 | 0.34 -0.16 0.17 | 0.09 0.00 | -1.68 -1.68", "Si5 | 1.15 -3.99 -3.43 | -0.08 0.06 0.05 | 0.00 0.00 | 3.35 3.34"]}, "curves_in_HSE06": {"columns": "x | Q in u½Å | the cell's energy in eV above its own minimum, of F_O–F_O(-1) | of F_O–F_O(-2). Brackets mark a point that the curve leaves out, as one charge's electrons are changing their state there or before it, and a dash one that wasn't obtained.", "points": ["-0.62 | -6.05 | 2.593 | 5.514", "-0.46 | -4.52 | 1.406 | 4.242", "-0.32 | -3.08 | 0.620 | 3.354", "-0.18 | -1.76 | 0.189 | 2.802", "0.00 | 0.00 | 0.000 | 2.379", "0.11 | 1.08 | 0.057 | 2.226", "0.22 | 2.17 | 0.200 | 2.083", "0.33 | 3.25 | 0.393 | 1.892", "0.44 | 4.34 | 0.608 | 1.612", "0.56 | 5.42 | 0.840 | 1.241", "0.67 | 6.50 | 1.109 | 0.820", "0.78 | 7.59 | 1.453 | 0.419", "0.89 | 8.67 | 1.877 | 0.118", "1.00 | 9.75 | 2.254 | 0.000", "1.12 | 10.97 | 2.610 | 0.182", "1.22 | 11.92 | (3.011) | 0.626", "1.32 | 12.91 | (3.703) | 1.428", "1.42 | 13.88 | – | 2.633"]}, "host_crystal": {"primitive_cell_Å": ["4.9192 0.0000 0.0000", "-2.4596 4.2602 0.0000", "0.0000 0.0000 5.4160"], "supercell_matrix": [[-2, 1, 0], [-2, -3, 0], [2, 1, 2]], "nearest_image_Å": 13, "means_over_directions_in_r²SCAN": {"optical_permittivity": 2.4, "static_permittivity": 4.5, "mean_longitudinal_optical_phonon_meV": 124}, "masses_of_one_band_and_valley_in_HSE06": {"electron": {"density_of_states": 0.49, "harmonic_mean": 0.49}, "hole": {"density_of_states": 4.2, "harmonic_mean": 3.0}}}, "notes_on_the_results": {"notes_with_values_in_HSE06_unless_they_name_another_method": ["This F_O–F_O(-1) lies 0.92 eV above the lowest that was found at that charge, and so is metastable. The level between the two charges' lowest states is at 6.51 eV from the valence band's edge.", "In F_O–F_O(-1), F has left its site.", "F_O–F_O(-1) is never the lowest charge (a negative U), by at least 0.60 eV: 0 and -2 are equal at 7.11 eV from the valence band's edge.", "In F_O–F_O(-2), F has left its site.", "In the search for starts this pair at -2 lay above its separated parts at every Fermi level, so there it isn't bound, and would last only while they can't move.", "In HSE06 and r²SCAN the level stops moving along the line before it reaches the valence band. An excited state, which an extended curve may follow, or other motions could still take it there, so this doesn't show that holes are captured slowly.", "In HSE06 and r²SCAN the carrier moves to other atoms on the way to the valence band, and the curves follow it. Its first orbital might still reach the band.", "In HSE06, DD-r²SCAN, HISS and r²SCAN an atom moves by over 0.6 Å, so one straight vibration describes the change only roughly.", "In DD-r²SCAN and HISS the carrier changes its orbital on the defect between the minima. The curves keep to one orbital, so barriers beyond that change are less sure.", "A level that involves a strongly relaxed state can depend on the cell. "]}, "run_times": ["HSE06 relaxation and search for lower electronic states in our DFT code, 4 runs (144 atoms): 17 to 32 s each on one H100.", "HSE06 in our DFT code: both charges' relaxations, the points of both curves, and the searches for lower electronic states (144 atoms): 140 s on one H100.", "HSE06 relaxation of the perfect supercell, and band edges in the primitive cell, in our DFT code (144 atoms): 15 s on one H200.", "HSE06 electron–phonon couplings with the band edges in our DFT code (144 atoms): 104 s on one H100.", "DD-r²SCAN in our DFT code: both charges' relaxations, the points of both curves, and the searches for lower electronic states (144 atoms): 242 s on one H100.", "DD-r²SCAN relaxation of the perfect supercell, and band edges in the primitive cell, in our DFT code (144 atoms): 16 s on one H200.", "HISS in our DFT code: both charges' relaxations, the points of both curves, and the searches for lower electronic states (144 atoms): 271 s on one H100.", "HISS relaxation of the perfect supercell, and band edges in the primitive cell, in our DFT code (144 atoms): 24 s on one H200.", "r²SCAN in our DFT code: both charges' relaxations, the points of both curves, and the searches for lower electronic states (144 atoms): 800 s on 32 vCPUs (AMD EPYC 9755).", "r²SCAN relaxation of the perfect supercell, and band edges in the primitive cell, in our DFT code (144 atoms): 10 s on 32 vCPUs (AMD EPYC)."]}